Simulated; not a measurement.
{"formula": "Zn4SeS3", "space_group": "P-43m", "property": "a dopant's or impurity's charge states, levels and formation energy", "of": {"defect": "interstitial Ru"}, "series": ["Guests between the atoms in Zn4SeS3 (P-43m)", "Ru between the atoms in different crystals"], "results": {"r²SCAN": {"method": {"name": "r²SCAN supercell at one k-point, searched from several starting structures in PBEsol, corrected for its size, and set against HSE06's band edges, with the energies of the states that are stable or nearly so from a larger supercell of 96 atoms", "program": "VASP 6.6.1 for the supercells and the alignment of the band edges, and our DFT code for the host's permittivities, gap in HSE06 and competing phases, with our own scripts for the search, the relaxations and the size correction", "known_error": "As it's run here, against 10 measured levels of interstitials (all in Si or Ge), this method was 0.08 eV off on average, or 7% of the gap (18% at worst), where guessing mid-gap is 27% off. Any that it didn't find in the gap (2) count as at its edge. That passed our mark. As it's run here, against 33 measured levels of 4d and 5d metals on a site (21 in Si or Ge), this method was 0.18 eV off on average, or 14% of the gap (35% at worst), and mostly too high, where guessing mid-gap is 26% off. Any that it didn't find in the gap (5) count as at its edge. That passed our mark. The tests of the method as it's run here weren't blind: the calculation, and our rules for which values count, were refined after results on those cases had been seen, though nothing was fitted to them. Formation energies were checked only for 8 interstitial 3d metals in Si, and were 0.43 eV (16%) from measured ones on average, and mostly too low.", "formation_energies": "They are VASP's, all lowered by 0.09 eV, which is our DFT code's difference from it on single points at a charge of +1, each with its own elements. That is because VASP's PAW files here are lighter."}, "values": {"host_band_gap_in_HSE06_eV": 3.03, "stable_charges": [2, 1, 0, -1], "transition_levels": [{"charges": "+2/+1", "above_valence_band_eV": 1.27, "below_conduction_band_eV": 1.77}, {"charges": "+1/0", "above_valence_band_eV": 1.99, "below_conduction_band_eV": 1.04}, {"charges": "0/-1", "above_valence_band_eV": 2.83, "below_conduction_band_eV": 0.21}], "formation_energy_with_fermi_level_at_valence_band_top_eV": {"+3": 1.11, "+2": 0.71, "+1": 1.98, "0": 3.97, "-1": 6.8, "-2": 9.84}, "formation_energy_with_fermi_level_in_mid_gap_eV": 3.5, "growth_for_these_energies": {"favours_the_defect": "most", "chemical_potentials_from_elements_at_0_K_eV": {"Ru": 0.0}, "in_equilibrium_with": ["elemental Ru"]}, "unpaired_electrons": {"+2": 0, "+1": 1, "0": 2, "-1": 1}, "capture_of_a_carrier": {"charge_before": 2, "captures": "electron", "zero_phonon_line_eV": 1.77, "relaxation_energy_eV": 0.48, "mean_phonon_energy_meV": 21, "huang_rhys_factor": 23.0, "classical_barrier_to_nonradiative_capture_eV": 0.88, "emission_peak_if_radiative_eV": 1.29, "emission_width_at_300_K_eV": 0.38}}, "bader_charges": {"method": "Bader's partition of r²SCAN's density in our DFT code, on VASP's structures and spins, in units of e. They are usually much smaller than formal charges.", "by_the_cell's_charge": {"+2": {"guest": 0.5, "nearest_neighbours": [{"element": "Zn", "count": 4, "mean_charge": 0.95, "in_the_perfect_crystal": 0.93}, {"element": "Se", "count": 2, "mean_charge": -0.76, "in_the_perfect_crystal": -0.84}, {"element": "S", "count": 4, "mean_charge": -0.91, "in_the_perfect_crystal": -0.97}]}, "+1": {"guest": 0.3, "nearest_neighbours": [{"element": "Zn", "count": 4, "mean_charge": 0.93, "in_the_perfect_crystal": 0.93}, {"element": "Se", "count": 2, "mean_charge": -0.8, "in_the_perfect_crystal": -0.84}, {"element": "S", "count": 4, "mean_charge": -0.94, "in_the_perfect_crystal": -0.97}]}, "0": {"guest": 0.11, "nearest_neighbours": [{"element": "Zn", "count": 4, "mean_charge": 0.89, "in_the_perfect_crystal": 0.93}, {"element": "Se", "count": 2, "mean_charge": -0.83, "in_the_perfect_crystal": -0.84}, {"element": "S", "count": 4, "mean_charge": -0.96, "in_the_perfect_crystal": -0.97}]}, "−1": {"guest": -0.11, "nearest_neighbours": [{"element": "Zn", "count": 4, "mean_charge": 0.81, "in_the_perfect_crystal": 0.93}, {"element": "S", "count": 3, "mean_charge": -0.94, "in_the_perfect_crystal": -0.97}]}}}, "second_code": {"method": "Our DFT code repeated the stable states in r²SCAN as single points on VASP's structures and spins, with its own PAW files and its own energies of the elements. It then searched each for a lower electronic state, with the spin free and the atoms held. The structures, the band edges, any change in a larger supercell and any hydrogen-like estimate are taken from the first calculation, so those aren't checked.", "levels_above_valence_band": {"(+2/+1)": {"VASP_eV": 1.27, "dft_eV": 1.24, "difference_as_percent_of_the_gap": -0.9}, "(+1/0)": {"VASP_eV": 1.99, "dft_eV": 1.96, "difference_as_percent_of_the_gap": -1.1}, "(0/−1)": {"VASP_eV": 2.83, "dft_eV": 2.88, "difference_as_percent_of_the_gap": 1.9}}, "formation_energy_from_the_elements_in_mid_gap": {"VASP_eV": 3.58, "dft_eV": 3.5, "difference_as_percent": -2.4}, "search_by_charge": {"+2": "It found no state more than 0.05 eV lower.", "+1": "It found no state more than 0.05 eV lower.", "0": "It found no state more than 0.05 eV lower.", "−1": "It found no state more than 0.05 eV lower."}}, "g0w0": {"method": "Our DFT code ran G₀W₀ from r²SCAN, without spin–orbit coupling, on the host's own cell, with a k-mesh of 3×3×3, and on the defect's closed shells, with the supercell's 48 sites and one k-point. A closed shell's quasiparticle gives the level with the atoms held, and our own code corrects that for the cell's size, taking its charge as a point. VASP's energy of the relaxation that follows is added where an electron leaves, and subtracted where one arrives. A level that takes several electrons at once is the mean of its steps. These levels weren't converged in the cell's size or checked against measurements, and a d or f level can depend strongly on the functional from which G₀W₀ starts.", "host's_gap_eV": 3.4, "levels": {"(+2/+1)": {"r²SCAN's_level_as_percent_of_HSE06's_gap": 42, "G₀W₀'s_level_above_its_valence_band_eV": 1.54, "as_percent_of_its_gap": 45, "steps": [{"from_charge": 2, "to_charge": 1, "G₀W₀'s_level_with_the_atoms_held_eV": 2.01, "r²SCAN's_relaxation_energy_eV": 0.48, "change_in_a_larger_supercell_eV": 0.01}]}}}}, "HSE06": {"method": {"name": "HSE06 supercell at one k-point, with the atoms relaxed from where r²SCAN left them after a search in PBEsol, and corrected for its size, with r²SCAN's changes of energy in a larger supercell of 96 atoms", "program": "Our DFT code, after the semilocal runs in VASP 6.6.1, with our own scripts for the search, the relaxations and the size correction", "known_error": "As it's run here, against 9 measured levels of interstitials (all in Si or Ge), this method was 0.13 eV off on average, or 12% of the gap (28% at worst), where guessing mid-gap is 26% off. Any that it didn't find in the gap (2) count as at its edge. That missed our pass mark, since it lacked over a fifth of the levels. It gave no value for 1 more. As it's run here, against 33 measured levels of 4d and 5d metals on a site (21 in Si or Ge), this method was 0.12 eV off on average, or 10% of the gap (32% at worst), and mostly too high, where guessing mid-gap is 26% off. Any that it didn't find in the gap (6) count as at its edge. That passed our mark. The tests of the method as it's run here weren't blind: the calculation, and our rules for which values count, were refined after results on those cases had been seen, though nothing was fitted to them."}, "values": {"host_band_gap_eV": 3.03, "stable_charges": [2, 1, 0], "transition_levels": [{"charges": "+2/+1", "above_valence_band_eV": 1.26, "below_conduction_band_eV": 1.77}, {"charges": "+1/0", "above_valence_band_eV": 2.11, "below_conduction_band_eV": 0.93}], "capture_of_a_carrier": {"charge_before": 2, "captures": "electron", "zero_phonon_line_eV": 1.77, "relaxation_energy_eV": 0.52, "mean_phonon_energy_meV": 23, "huang_rhys_factor": 23.0, "classical_barrier_to_nonradiative_capture_eV": 0.75, "emission_peak_if_radiative_eV": 1.25, "emission_width_at_300_K_eV": 0.4}}}, "DD-RSH-CAM": {"method": {"name": "DD-RSH-CAM supercell at one k-point, with the atoms relaxed from where r²SCAN left them after a search in PBEsol, and corrected for its size, with r²SCAN's changes of energy in a larger supercell of 96 atoms", "program": "Our DFT code, after the semilocal runs in VASP 6.6.1, with our own scripts for the search, the relaxations and the size correction", "known_error": "As it's run here, against 9 measured levels of interstitials (all in Si or Ge), this method was 0.23 eV off on average, or 20% of the gap (54% at worst), and mostly too high, where guessing mid-gap is 26% off. Any that it didn't find in the gap (2) count as at its edge. That missed our pass mark, since it lacked over a fifth of the levels. It gave no value for 1 more. As it's run here, against 31 measured levels of 4d and 5d metals on a site (21 in Si or Ge), this method was 0.17 eV off on average, or 13% of the gap (32% at worst), and mostly too high, where guessing mid-gap is 25% off. Any that it didn't find in the gap (6) count as at its edge. That passed our mark. It gave no value for 2 more. The tests of the method as it's run here weren't blind: the calculation, and our rules for which values count, were refined after results on those cases had been seen, though nothing was fitted to them."}, "values": {"host_band_gap_eV": 3.71, "stable_charges": [2, 1, 0], "transition_levels": [{"charges": "+2/+1", "above_valence_band_eV": 1.62, "below_conduction_band_eV": 2.09}, {"charges": "+1/0", "above_valence_band_eV": 2.49, "below_conduction_band_eV": 1.22}], "capture_of_a_carrier": {"charge_before": 2, "captures": "electron", "zero_phonon_line_eV": 2.09, "relaxation_energy_eV": 0.55, "mean_phonon_energy_meV": 24, "huang_rhys_factor": 23.0, "classical_barrier_to_nonradiative_capture_eV": 1.07, "emission_peak_if_radiative_eV": 1.54, "emission_width_at_300_K_eV": 0.41}}}}, "agreement": "The functionals r²SCAN, HSE06 and DD-RSH-CAM agree that this defect can turn positive (a donor level), but not on whether it can also turn negative (an acceptor level): in r²SCAN it is stable at a charge of +2, +1, 0 and −1; in HSE06 and DD-RSH-CAM at +2, +1 and 0. A level counts here however deep it is, and needn't dope the crystal. Of the levels that can be compared, (+1/0) differs most: r²SCAN, HSE06 and DD-RSH-CAM put it 66%, 70% and 67% of the way up their gaps, and differ by 4% of the gap. These results aren't independent: the hybrids start from r²SCAN's structures and spins, or from each other's, and try no other charge, and r²SCAN takes HSE06's band edges.", "formation_energy_from_the_elements_in_mid_gap": {"about": "The guest comes from its element at 0 K, and any atom that it replaces returns to its own, so no compound limits their chemical potentials. The Fermi level is in the middle of HSE06's gap, and each method has its own lowest charge there. The elements have r²SCAN's structures and magnetic orders in each method, but for weak moments and moves worth under 0.05 eV, and any change that r²SCAN found in a larger supercell is added in each. Unless it's noted otherwise, the r²SCAN and rev-vdW-DF2 values are VASP's, shifted by our DFT code's difference from it on single points in r²SCAN. The HSE06 value comes from the same code and supercells as its levels, with no dispersion forces. The rev-vdW-DF2 value comes from single points in VASP on r²SCAN's structures and spins, at each charge within 0.5 eV of the lowest in r²SCAN. HSE06's and rev-vdW-DF2's formation energies haven't been checked against measurements. HSE06's value rests on elemental Ru, and a hybrid is poorly suited to a metal with partly filled d bands.", "r²SCAN": {"program": "VASP, shifted towards our DFT code", "charge": 1, "energy_eV": 3.5}, "HSE06": {"program": "our DFT code", "charge": 1, "energy_eV": 2.98, "by_charge_with_fermi_level_at_valence_band_top_eV": {"+2": 0.2, "+1": 1.46, "0": 3.57}}, "rev-vdW-DF2": {"program": "VASP, shifted towards our DFT code", "charge": 1, "energy_eV": 3.75}, "agreement": {"on_the_sign": "they agree", "spread_eV": 0.77, "spread_as_percent_of_the_mean_size": 23}}, "explaining_quantities": {"about": "These are for the first supercell, and the charges that came out stable, except those whose energy is only an estimate. Each functional relaxes from the last one's structure, and stops once it's predicted to gain under 8 meV more (16 in r²SCAN, after its first step), so distances may be a few hundredths of an Å off its own minimum, or still the last one's. One k-point can split bonds that should be equal, by as much as 6% for a soft centre in a narrow gap, and so a splitting of that size doesn't show a real distortion. A guest's move off its site may be false too. Orbitals are Kohn–Sham ones at the supercell's one k-point, which misses the band edges, and count from that functional's own valence-band top with no correction for the cell's charge, so they aren't transition levels. The nearest atoms needn't all be bonded.", "host_band_edges_on_r²SCAN's_structure_with_the_mean_potentials_aligned": {"r²SCAN": {"valence_band_top_eV": 0.0, "conduction_band_bottom_eV": 2.4}, "HSE06": {"valence_band_top_eV": -0.42, "conduction_band_bottom_eV": 2.62}}, "host_static_permittivity_in_r²SCAN_principal_values": [8.8, 8.8, 8.8], "r²SCAN": {"moments_and_shares": "within VASP's atomic spheres", "by_charge": {"+2": {"nearest_atoms_Å": {"S": [2.6, 2.6, 2.61, 2.61], "Zn": [2.65, 2.65, 2.68, 2.68], "Se": [2.69, 2.69]}, "largest_move_of_a_host_atom_Å": 0.29, "the_cell's_moment_μB": 0, "highest_filled_orbital": {"eV": -0.04, "percent_on_the_guest": 62}, "lowest_empty_orbital": {"eV": 1.64, "percent_on_the_guest": 66}}, "+1": {"nearest_atoms_Å": {"Zn": [2.59, 2.59, 2.6, 2.6], "S": [2.6, 2.6, 2.86, 2.87], "Se": [2.68, 2.69]}, "largest_move_of_a_host_atom_Å": 0.25, "the_cell's_moment_μB": 1, "moment_on_the_guest_μB": 0.84, "highest_filled_orbital": {"eV": 1.02, "percent_on_the_guest": 68}, "lowest_empty_orbital": {"eV": 1.89, "percent_on_the_guest": 68}}, "0": {"nearest_atoms_Å": {"Zn": [2.53, 2.53, 2.54, 2.54], "S": [2.75, 2.76, 2.77, 2.8], "Se": [2.8, 2.8]}, "largest_move_of_a_host_atom_Å": 0.16, "the_cell's_moment_μB": 2, "moment_on_the_guest_μB": 1.69, "highest_filled_orbital": {"eV": 1.61, "percent_on_the_guest": 71}, "lowest_empty_orbital": {"eV": 3.52, "percent_on_the_guest": 61}}, "-1": {"nearest_atoms_Å": {"S": [2.3, 2.32, 2.77], "Zn": [2.37, 2.53, 2.63, 2.64]}, "largest_move_of_a_host_atom_Å": 1.29, "the_cell's_moment_μB": 1, "moment_on_the_guest_μB": 0.78, "highest_filled_orbital": {"eV": 1.45, "percent_on_the_guest": 80}, "lowest_empty_orbital": {"eV": 2.17, "percent_on_the_guest": 71}}}}, "HSE06": {"moments_and_shares": "Hirshfeld's and Voronoi's, in our DFT code", "by_charge": {"+2": {"nearest_atoms_Å": {"S": [2.57, 2.57, 2.57, 2.58], "Se": [2.66, 2.66], "Zn": [2.66, 2.66, 2.69, 2.69]}, "largest_move_of_a_host_atom_Å": 0.3, "the_cell's_moment_μB": 0, "highest_filled_orbital": {"eV": -0.24, "percent_on_the_guest": 40}, "lowest_empty_orbital": {"eV": 2.56, "percent_on_the_guest": 51}}, "+1": {"nearest_atoms_Å": {"S": [2.57, 2.58, 2.83, 2.85], "Zn": [2.6, 2.6, 2.61, 2.61], "Se": [2.66, 2.66]}, "largest_move_of_a_host_atom_Å": 0.26, "the_cell's_moment_μB": 1, "moment_on_the_guest_μB": 0.8, "highest_filled_orbital": {"eV": 0.92, "percent_on_the_guest": 50}, "lowest_empty_orbital": {"eV": 2.95, "percent_on_the_guest": 52}}, "0": {"nearest_atoms_Å": {"Zn": [2.54, 2.54, 2.55, 2.55], "S": [2.73, 2.73, 2.75, 2.77], "Se": [2.76, 2.76]}, "largest_move_of_a_host_atom_Å": 0.17, "the_cell's_moment_μB": 2, "moment_on_the_guest_μB": 1.6, "highest_filled_orbital": {"eV": 1.66, "percent_on_the_guest": 53}, "lowest_empty_orbital": {"eV": 4.33, "percent_on_the_guest": 8}}}}, "DD-RSH-CAM": {"moments_and_shares": "Hirshfeld's and Voronoi's, in our DFT code", "by_charge": {"+2": {"nearest_atoms_Å": {"S": [2.56, 2.56, 2.56, 2.56], "Se": [2.65, 2.65], "Zn": [2.67, 2.67, 2.7, 2.7]}, "largest_move_of_a_host_atom_Å": 0.32, "the_cell's_moment_μB": 0, "highest_filled_orbital": {"eV": -0.39, "percent_on_the_guest": 21}, "lowest_empty_orbital": {"eV": 3.44, "percent_on_the_guest": 51}}, "+1": {"nearest_atoms_Å": {"S": [2.56, 2.57, 2.82, 2.84], "Zn": [2.6, 2.6, 2.62, 2.62], "Se": [2.65, 2.65]}, "largest_move_of_a_host_atom_Å": 0.27, "the_cell's_moment_μB": 1, "moment_on_the_guest_μB": 0.83, "highest_filled_orbital": {"eV": 0.8, "percent_on_the_guest": 45}, "lowest_empty_orbital": {"eV": 3.84, "percent_on_the_guest": 51}}, "0": {"nearest_atoms_Å": {"Zn": [2.54, 2.54, 2.54, 2.54], "S": [2.73, 2.74, 2.75, 2.76], "Se": [2.77, 2.77]}, "largest_move_of_a_host_atom_Å": 0.16, "the_cell's_moment_μB": 2, "moment_on_the_guest_μB": 1.68, "highest_filled_orbital": {"eV": 1.48, "percent_on_the_guest": 49}, "lowest_empty_orbital": {"eV": 5.02, "percent_on_the_guest": 2}}}}}, "structure": {"host": {"relaxed_in": "r²SCAN", "relaxed_by": "our DFT code", "cell": {"a": 5.459}, "sites": [["Zn", "4e", 0.2564, 0.2564, 0.2564], ["Se", "1a", 0, 0, 0], ["S", "3c", 0, 0.5, 0.5]], "starting_structure": "an ordered model of a disordered alloy, made by putting other elements into a structure from the Materials Project or the Crystallography Open Database and relaxing it with the learned potential PET-OMat"}, "defect_in_r²SCAN": {"supercell_vectors_Å": [[-5.459, -5.459, 5.459], [-5.459, 5.459, 5.459], [-5.459, 0.0, -10.918]], "the_16_nearest_atoms_from_the_guest_by_charge_Å": {"+2": [["S", 0.0, -2.6, 0.0], ["S", -0.04, 0.02, -2.6], ["S", 0.04, 0.01, 2.61], ["S", 0.0, 2.61, 0.0], ["Zn", -1.49, 1.55, 1.54], ["Zn", 1.51, 1.54, -1.55], ["Zn", 1.53, -1.56, 1.54], ["Zn", -1.54, -1.54, -1.55], ["Se", 2.69, 0.01, 0.01], ["Se", -2.69, 0.01, -0.01], ["Zn", 1.3, -1.36, -4.03], ["Zn", -1.32, -1.36, 4.04], ["Zn", 1.31, -4.05, -1.38], ["Zn", -1.36, 4.03, -1.41], ["Zn", -1.31, -4.06, 1.37], ["Zn", 1.35, 4.03, 1.42]], "+1": [["Zn", -1.41, 1.62, 1.44], ["Zn", 1.41, 1.63, -1.44], ["S", -0.04, 0.02, -2.6], ["Zn", -1.43, -1.62, -1.45], ["Zn", 1.43, -1.62, 1.45], ["S", 0.04, 0.02, 2.6], ["Se", 2.68, 0.01, 0.01], ["Se", -2.69, 0.0, -0.01], ["S", 0.0, -2.86, 0.0], ["S", 0.0, 2.87, 0.0], ["Zn", 1.27, -1.37, -4.0], ["Zn", -1.27, -1.37, 4.01], ["Zn", -1.36, 1.42, -4.03], ["Zn", 1.36, 1.42, 4.03], ["Zn", 4.12, -1.4, -1.38], ["Zn", -4.12, -1.4, 1.38]], "0": [["Zn", -1.42, 1.48, 1.48], ["Zn", 1.42, 1.48, -1.47], ["Zn", -1.43, -1.5, -1.46], ["Zn", 1.43, -1.5, 1.47], ["S", -0.01, -0.01, -2.75], ["S", 0.02, -0.01, 2.76], ["S", 0.0, 2.77, 0.0], ["S", 0.0, -2.8, 0.01], ["Se", -2.8, -0.01, 0.0], ["Se", 2.8, 0.0, 0.01], ["Zn", 1.31, -1.4, -4.05], ["Zn", -1.34, 1.4, -4.05], ["Zn", -1.3, -1.41, 4.06], ["Zn", -1.35, 4.06, -1.39], ["Zn", 1.35, 4.06, 1.4], ["Zn", 1.34, 1.4, 4.06]], "-1": [["S", -1.19, -0.38, 1.93], ["S", 1.94, -0.36, -1.21], ["Zn", 0.33, -2.32, 0.32], ["Zn", -1.54, -1.26, -1.57], ["Zn", -2.48, 0.84, 0.21], ["Zn", 0.24, 0.85, -2.49], ["S", -1.04, 2.34, -1.06], ["Se", 1.72, 2.18, 1.71], ["Zn", 0.31, 0.81, 3.18], ["Zn", 3.2, 0.82, 0.3], ["Zn", 0.33, 3.62, 0.31], ["S", -1.05, -3.56, -1.07], ["S", -3.81, -0.54, -1.08], ["S", -1.05, -0.54, -3.83], ["Se", 1.8, -3.41, 1.78], ["Zn", 3.13, -1.94, -2.4]]}}}, "notes": {"on all the methods": ["Charges from +4 to −4 were calculated, in a supercell of 48 atoms whose images lie 9.5 Å apart. There, at one mean-value k-point, away from Γ, VASP relaxed 207 defect structures with PBEsol, and then, with r²SCAN, the best at each charge that the defect held. A relaxation stops, often at its first step in the second functional, once it is predicted to gain under 4 meV more in the first or 8 meV in the second (16 after its first step), and that gain is counted. One that runs out of steps may have up to 50 meV left. The size correction (after Kumagai and Oba) uses a static permittivity of 8.8. Of the structures in PBEsol, 144 began from random places, at charges of +3, +2, +1, 0, −1 and −2. An earlier best structure at each such charge was also relaxed further in PBEsol, towards a tolerance of 0.2 meV. Where PBEsol left other forms near the best there, the lowest few were relaxed in r²SCAN too. Last, six in PBEsol began from the best structure of a nearby charge. That stage found no clearly lower state that is counted.", "Only its likeliest places and some random ones were calculated, so a lower one may have been missed.", "A guest that takes a host atom's site, and leaves that atom between the others, can count as this defect too, but the search often misses such forms. The values aren't compared with those of the two as separate defects, which may cost less.", "Only the nearest neighbours are listed, so longer bonds may be left out.", "Every value leaves out spin–orbit coupling, which in r²SCAN narrows the host's gap by 0.05 eV (2%).", "The host was relaxed with its symmetry kept. On a coarser k-mesh that both codes took, VASP's gap with the supercell's PAW files differs from our DFT code's in HSE06 by −0.020 eV (−0.7%), and in DD-RSH-CAM by −0.018 eV (−0.5%).", "DD-RSH-CAM's share of exact exchange comes from the electronic permittivity in r²SCAN, and wasn't made self-consistent. Fitted to the screening in the random-phase approximation on r²SCAN's bands, its inverse range is 1.28 Å⁻¹.", "The search can still miss a lower structure. In 91 settled defects of a random sample, twelve further random starting structures at each charge that they held lowered the least energy at some Fermi level by over 0.1 eV in 11, in r²SCAN's first supercell. The median of those falls was 0.4 eV (17% of the gap), and the largest 1.9 eV. Counting unstable charges too, 27 of 424 states fell by over 0.1 eV. This record's search had one more round than was tested there, and how often that still misses a structure wasn't measured.", "To scale any error here, 0.1 eV is 3.3% of this crystal's gap in HSE06. The tests and other runs of ours that the methods' notes cite mostly used earlier builds of the programs."], "on r²SCAN": ["Aligned by the mean electrostatic potential, HSE06's valence-band top lies 0.42 eV below r²SCAN's, and its conduction-band bottom 0.22 eV above r²SCAN's, whose gap is 2.40 eV with the supercell's settings. Unless it is said below, a deep level stays put while those edges move, so its depth changes by that edge's shift.", "With r²SCAN, VASP also relaxed the states that are stable or nearly so in a larger supercell, of 96 atoms whose images lie 13.4 Å apart, and corrected them likewise. That changed their energies by −0.02 eV at +2, −0.02 eV at +1, −0.01 eV at 0, +0.01 eV at −1 and +0.07 eV at −2. The results include those changes, while the structures and the relaxation that follows a capture are the first cell's. Any other charge takes the change of the nearest one that was repeated. Counting from the valence-band top, the first cell alone gave (+2/+1) at 1.26 eV; (+1/0) at 1.99 eV; (0/−1) at 2.80 eV; (−1/−2) at 2.99 eV.", "At a charge of +2, it has 4 S at 2.60 Å, 4 Zn at 2.65 to 2.68 Å and 2 Se at 2.69 Å. At a charge of +1, with one unpaired electron and 83% of the atoms' spin on one Ru, it has 4 Zn at 2.60 Å, 4 S at 2.60 to 2.87 Å and 2 Se at 2.68 Å. At a charge of 0, with two unpaired electrons and 87% of the atoms' spin on one Ru, it has 4 Zn at 2.53 Å, 4 S at 2.75 to 2.80 Å and 2 Se at 2.80 Å. At a charge of −1, with one unpaired electron and 78% of the atoms' spin on one Ru, it has 3 S at 2.30 to 2.77 Å and 4 Zn at 2.37 to 2.64 Å, and one Zn atom has moved 1.3 Å towards it.", "At a charge of +2 the defect can capture an electron from the conduction-band bottom, which frees 1.77 eV. The atoms then move, by 4.0 amu^½ Å in mass-weighted distance, and give 0.48 eV to phonons, so the emission peaks at 1.29 eV. Of that relaxation, 0.11 eV is the correction for the cell's size, mostly for the ions' polarisation beyond it. The motion and its forces are only those within the cell. By the forces that set off that motion, the phonons' mean energy is 21 meV, and so the Huang–Rhys factor is 23. That makes the band 0.23 eV wide at half its height in the cold, and 0.38 eV at 300 K. The two states' parabolas cross 0.88 eV up, which is the classical barrier to capture without light. Any error in HSE06's gap passes into these energies. Stiff modes rule the phonons' mean energy, so the Huang–Rhys factor is a lower bound. This isn't the light of a transition within Ru's own d or f shells, which wasn't calculated. In our tests of an earlier version of this method in GaN, emission peaks were 0.15 to 0.9 eV too low, or 4 to 26% of its gap.", "At a charge of −4 at least one starting structure didn't settle, or moved atoms too far out for this cell, and is left out. Where Ru has a partly filled d or f shell, its levels are less sure, since r²SCAN misplaces such a shell.", "With the Fermi level at the valence-band top, the formation energy is 2.33 eV at a charge of +4, 14.36 eV at −3 and 18.82 eV at −4. By these runs those charges are never stable, and in a larger cell the defect may not keep them.", "At a charge of −2, where it isn't stable, the last carriers may be the band's own, which only so small a cell holds near the defect. The size correction reaches 2.3 eV in the first supercell, so the energy at a charge of +3 is less sure. The level (0/−1) lies inside r²SCAN's own conduction band, and would leave the gap if it moved with that edge to HSE06's. HSE06 often makes so wide a gap too narrow, by a few tenths of an eV or, in the widest, by over 2 eV, so levels may lie further from one edge or both than is given, and one just inside the true gap may be missed. The edges' error also passes into the formation energies of charged states, and of those with a shallow or localised carrier.", "The chemical potentials rest on energies at 0 K in r²SCAN, by our DFT code, of the elements, the host and any competing phases, each relaxed within its symmetry and searched for lower magnetic states in small cells. Those phases were picked from lists of known and predicted crystals by earlier calculations and learned potentials' estimates, so one may have been missed. Unmeasured cells that seem to be only the host with a little of the guest weren't counted."], "on HSE06": ["Our DFT code then relaxed the perfect cell and nine of the defect's structures in HSE06, on the same lattice. The perfect cell's atoms hardly moved. The valence-band top and the gap of 3.03 eV are HSE06's by our DFT code for the crystal's own cell, whose atoms were relaxed likewise, but on a k-mesh and with its symmetry kept. That hardly changed the gap.", "At each structure's end our DFT code searched for a lower electronic state, with the net spin free. The atoms were held in that search, so it can miss a state that is lower only once they have moved. For the states that count it found none more than 0.03 eV lower.", "With r²SCAN, VASP also relaxed the states that are stable or nearly so in a larger supercell, of 96 atoms whose images lie 13.4 Å apart, and corrected them likewise. That changed their energies by −0.02 eV at +2, −0.02 eV at +1, −0.01 eV at 0, +0.01 eV at −1 and +0.07 eV at −2. HSE06 wasn't run in that cell, and its energies at those charges are given the same changes. Any other charge takes the change of the nearest one that was repeated.", "As the Fermi level rises through the gap, the defect's charge goes from +2 to +1, then 0. (+2/+1) lies 1.26 eV above the valence-band top and 1.77 eV below the conduction-band bottom. (+1/0) lies 2.11 eV above the valence-band top and 0.93 eV below the conduction-band bottom. No negative state was found to be stable in the gap (though the crossing (0/−1) lies only 0.05 eV inside the conduction band).", "Counting from the valence-band top, the study from r²SCAN's energies, in the same gap, has (+2/+1) at 1.27 eV; (+1/0) at 1.99 eV; (0/−1) at 2.83 eV.", "At a charge of +2, it has 4 S at 2.57 Å, 4 Zn at 2.66 to 2.69 Å and 2 Se at 2.66 Å. At a charge of +1, with one unpaired electron and 77% of the atoms' spin on one Ru, it has 4 S at 2.57 to 2.85 Å, 4 Zn at 2.61 Å and 2 Se at 2.66 Å. At a charge of 0, with two unpaired electrons and 80% of the atoms' spin on one Ru, it has 4 Zn at 2.55 Å, 4 S at 2.73 to 2.77 Å and 2 Se at 2.76 Å.", "At a charge of −2 it can rearrange, but the best such structure that was found misses being stable by 0.19 eV where it comes nearest: it has 2 S at 2.31 Å and 4 Zn at 2.34 to 2.54 Å, and one Zn atom has moved 1.4 Å towards it.", "The defect's own relaxation in HSE06 gained 0.07 eV at +4, 0.04 eV at +3, 0.03 eV at +2, 0.02 eV at +1, 0.02 eV at 0, 0.02 eV at −1, 0.02 eV at −2, 0.02 eV at −3 and 0.04 eV at −4.", "At a charge of +2 the defect can capture an electron from the conduction-band bottom, which frees 1.77 eV. The atoms then move, by 4.1 amu^½ Å in mass-weighted distance, and give 0.52 eV to phonons, so the emission peaks at 1.25 eV. Of that relaxation, 0.11 eV is the correction for the cell's size, mostly for the ions' polarisation beyond it. The motion and its forces are only those within the cell. By the forces that set off that motion, the phonons' mean energy is 23 meV, and so the Huang–Rhys factor is 23. That makes the band 0.26 eV wide at half its height in the cold, and 0.40 eV at 300 K. The two states' parabolas cross 0.75 eV up, which is the classical barrier to capture without light. Any error in HSE06's gap passes into these energies. Stiff modes rule the phonons' mean energy, so the Huang–Rhys factor is a lower bound. This isn't the light of a transition within Ru's own d or f shells, which wasn't calculated. This hybrid's light, as it's calculated here, wasn't checked against measurement.", "At a charge of −4 at least one starting structure didn't settle, or moved atoms too far out for this cell, and is left out. Where Ru has a partly filled d or f shell, its levels are less sure, since its starting structures and spins come from semilocal functionals, and a hybrid too can misplace such a shell.", "HSE06 often makes so wide a gap too narrow, by a few tenths of an eV or, in the widest, by over 2 eV, so levels may lie further from one edge or both than is given, and one just inside the true gap may be missed."], "on DD-RSH-CAM": ["Our DFT code then relaxed the perfect cell and nine of the defect's structures in DD-RSH-CAM, on the same lattice. The perfect cell's atoms hardly moved. The valence-band top and the gap of 3.71 eV are DD-RSH-CAM's by our DFT code for the crystal's own cell, whose atoms were relaxed likewise, but on a k-mesh and with its symmetry kept. That widened the gap by 0.01 eV. DD-RSH-CAM's share of exact exchange falls from 100% at short range to 18% at long range, which is the inverse of the crystal's electronic permittivity, and is half way between at 0.4 Å.", "At each structure's end our DFT code searched for a lower electronic state, with the net spin free. The atoms were held in that search, so it can miss a state that is lower only once they have moved. For the states that count it found none more than 0.03 eV lower.", "With r²SCAN, VASP also relaxed the states that are stable or nearly so in a larger supercell, of 96 atoms whose images lie 13.4 Å apart, and corrected them likewise. That changed their energies by −0.02 eV at +2, −0.02 eV at +1, −0.01 eV at 0, +0.01 eV at −1 and +0.07 eV at −2. DD-RSH-CAM wasn't run in that cell, and its energies at those charges are given the same changes. Any other charge takes the change of the nearest one that was repeated.", "As the Fermi level rises through the gap, the defect's charge goes from +2 to +1, then 0. (+2/+1) lies 1.62 eV above the valence-band top and 2.09 eV below the conduction-band bottom. (+1/0) lies 2.49 eV above the valence-band top and 1.22 eV below the conduction-band bottom. No negative state was found to be stable in the gap (though the crossing (0/−1) lies only 0.24 eV inside the conduction band).", "Counting from the valence-band top, the study from r²SCAN's energies, in HSE06's gap of 3.0 eV, has (+2/+1) at 1.27 eV; (+1/0) at 1.99 eV; (0/−1) at 2.83 eV. That puts (+2/+1) 1.77 eV, (+1/0) 1.04 eV and (0/−1) 0.21 eV below HSE06's conduction-band bottom.", "At a charge of +2, it has 4 S at 2.56 Å, 2 Se at 2.65 Å and 4 Zn at 2.67 to 2.70 Å. At a charge of +1, with one unpaired electron and 79% of the atoms' spin on one Ru, it has 4 S at 2.56 to 2.84 Å, 4 Zn at 2.61 Å and 2 Se at 2.65 Å. At a charge of 0, with two unpaired electrons and 83% of the atoms' spin on one Ru, it has 4 Zn at 2.54 Å, 4 S at 2.73 to 2.76 Å and 2 Se at 2.77 Å.", "At a charge of −2 it can rearrange, but the best such structure that was found misses being stable by 0.30 eV where it comes nearest: it has 2 S at 2.30 Å and 4 Zn at 2.33 to 2.54 Å, and one Zn atom has moved 1.4 Å towards it.", "The defect's own relaxation in DD-RSH-CAM gained 0.17 eV at +4, 0.11 eV at +3, 0.06 eV at +2, 0.04 eV at +1, 0.03 eV at 0, 0.05 eV at −1, 0.05 eV at −2, 0.04 eV at −3 and 0.10 eV at −4.", "At a charge of +2 the defect can capture an electron from the conduction-band bottom, which frees 2.09 eV. The atoms then move, by 4.2 amu^½ Å in mass-weighted distance, and give 0.55 eV to phonons, so the emission peaks at 1.54 eV. Of that relaxation, 0.12 eV is the correction for the cell's size, mostly for the ions' polarisation beyond it. The motion and its forces are only those within the cell. By the forces that set off that motion, the phonons' mean energy is 24 meV, and so the Huang–Rhys factor is 23. That makes the band 0.27 eV wide at half its height in the cold, and 0.41 eV at 300 K. The two states' parabolas cross 1.1 eV up, which is the classical barrier to capture without light. Any error in DD-RSH-CAM's gap passes into these energies. Stiff modes rule the phonons' mean energy, so the Huang–Rhys factor is a lower bound. This isn't the light of a transition within Ru's own d or f shells, which wasn't calculated. This hybrid's light, as it's calculated here, wasn't checked against measurement.", "At a charge of −4 at least one starting structure didn't settle, or moved atoms too far out for this cell, and is left out. Where Ru has a partly filled d or f shell, its levels are less sure, since its starting structures and spins come from semilocal functionals, and a hybrid too can misplace such a shell."]}, "run_times": ["HSE06 single point, with a search for lower states, in our DFT code, 2 runs (48 to 49 atoms): 119 to 343 s each on 8 vCPUs (AMD EPYC).", "HSE06 relaxation, with a search for lower states, in our DFT code, 10 runs (48 to 49 atoms): 228 to 2,027 s each on 8 vCPUs (AMD EPYC, Intel Xeon).", "HSE06 band edges of the host in our DFT code, 2 runs (8 atoms): 8 to 19 s each on 16 vCPUs (AMD EPYC, Intel Xeon).", "HSE06 relaxation of the host's own cell in our DFT code (8 atoms): 12 s on 8 vCPUs (AMD EPYC).", "DD-RSH-CAM single point, with a search for lower states, in our DFT code, 2 runs (48 to 49 atoms): 456 to 558 s each on 8 vCPUs (AMD EPYC, Intel Xeon).", "DD-RSH-CAM relaxation, with a search for lower states, in our DFT code, 10 runs (48 to 49 atoms): 396 to 2,341 s each on 8 vCPUs (Intel Xeon).", "DD-RSH-CAM band edges of the host in our DFT code, 2 runs (8 atoms): 13 to 25 s each on 16 vCPUs (AMD EPYC, Intel Xeon).", "DD-RSH-CAM relaxation of the host's own cell in our DFT code (8 atoms): 11 s on 8 vCPUs (AMD EPYC).", "HSE06 single point of a reference in our DFT code (2 atoms): 35 s on 8 vCPUs (AMD EPYC).", "r²SCAN single point, with a search for lower states, in our DFT code, 5 runs (48 to 49 atoms): 29 to 112 s each on 8 vCPUs (AMD EPYC, Intel Xeon).", "r²SCAN single point of a reference in our DFT code (2 atoms): 6 s on 8 vCPUs (AMD EPYC).", "G₀W₀ of the host in our DFT code (8 atoms): 8 s on 16 vCPUs (AMD EPYC).", "G₀W₀ of a doped supercell in our DFT code (49 atoms): 45 s on 16 vCPUs (AMD EPYC)."]}